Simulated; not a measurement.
{"formula": "ScZrCSe", "space_group": "P6_3mc", "property": "orbital make-up of the electronic states", "method": {"name": "r²SCAN, with Löwdin's projections of the states", "program": "our DFT code", "known_error": "In our tests on 61 crystals, our DFT code and VASP agreed within 0.05 eV on a centre and 1 point on a share nine times in ten, but another choice of orbitals often changes a share by 10 to 60% of itself, and typically moves a centre by 0.1 eV, or by 0.3 for an early metal's d and 0.7 for a metal's p."}, "notes": ["Our DFT code projects the states on free atoms' orbitals, made orthogonal by Löwdin's method, and our own script averages over energy, so counts and shares are approximate.", "A shell's centre is the mean energy of the middle 80% of its filled states, over all its element's atoms, and its marks are the means around their 10% and 90% points. Its count includes its share of the bonds, so a formally empty shell has one too.", "Energies are from the Fermi level, and states are counted down to −17 eV. A shell may have gaps between its marks, so its centre is a mean and needn't be a level. Weight in a distant band can pull a mark far out, and the centre too.", "Densities of states are of both spins, and are converged to about 5%, except beside narrow peaks and in dips. Those at the Fermi level are averaged over about 0.1 eV, so beside a steep edge they take in its tail.", "The rest of the states lies in shells that aren't named, such as most elements' outer s, or in no orbital, as between the atoms. Most metals' empty p shells aren't projected on, so their neighbours' counts and shares take in part of that weight.", "The d shell of Sc is wide enough to take in part of the neighbours' states, so its weight in the filled states and at the Fermi level can be too high.", "These states are calculated without spin–orbit coupling, which would split Se 4p."], "values": {"filled_shells": {"Sc 3d": {"electrons_per_atom": 1.8, "centre_eV": -2.83, "lower_mark_eV": null, "upper_mark_eV": -0.3}, "Zr 4d": {"electrons_per_atom": 2.8, "centre_eV": null, "lower_mark_eV": null, "upper_mark_eV": -0.6}, "C 2p": {"electrons_per_atom": 3.4, "centre_eV": -2.81, "lower_mark_eV": -4.1, "upper_mark_eV": -2.1}, "Se 4p": {"electrons_per_atom": 4.7, "centre_eV": -4.28, "lower_mark_eV": -5.9, "upper_mark_eV": -2.2}}, "states_at_the_fermi_level_per_eV_per_atom": 0.45, "mean_states_per_eV_per_atom_in_ranges_from_the_fermi_level": {"−1.5 to 0 eV": 0.19, "−0.3 to 0 eV": 0.37, "0 to 0.3 eV": 0.45, "0 to 1.5 eV": 0.34}, "shares_at_the_fermi_level_percent": {"Zr 4d": 47, "Sc 3d": 38, "C 2p": 6, "Se 4p": 5, "the rest": 4}, "states_at_the_fermi_level_per_eV_per_atom_of_its_element": {"Sc 3d": 0.69, "Zr 4d": 0.85, "C 2p": 0.1, "Se 4p": 0.085}}, "structure": {"cell": {"a": 3.486, "c": 12.466}, "sites": [["Sc", "2b", "1/3", "2/3", 0], ["Zr", "2b", "1/3", "2/3", 0.3053], ["C", "2a", 0, 0, 0.4003], ["Se", "2b", "1/3", "2/3", 0.6519]], "relaxed_in": "r²SCAN", "starting_structure": "a calculated one from the Open Quantum Materials Database"}, "ground_state": {"method": "r²SCAN", "program": "our DFT code", "energy_above_hull_meV_per_atom": 45, "magnetic_order": "none"}, "notes_on_the_results": {"notes": ["Part of Zr 4d lies far down, among the s bands, which pull its lower mark down to −9.0 eV, and can pull its centre too, which comes out at −3.47 eV, so neither is given as a value.", "Part of Sc 3d lies far down, among the s bands, which pull its lower mark down to −8.4 eV, so that isn't given as a value.", "Within 1.5 eV of the Fermi level the density of states, per eV and atom and averaged over about 0.1 eV, is highest (0.50) at +1.25 eV. Within 1.5 eV of the Fermi level it is lowest (0.052) at −1.20 eV."]}, "run_times": {"this_property": ["Our DFT code, r²SCAN single point with density of states (8 atoms, 432 k-points, 2,904-point k-mesh for the density of states): 91 s on 4 vCPUs (Intel Xeon)."]}}